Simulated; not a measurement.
{"title": "HF breaking the Si–O back bond of (*O)₃Si(OH), with H₂O as the proton's relay, on amorphous SiO₂ with 4.1 OH per nm², at site 1", "sort": "cleavage of a back bond", "process": "chemical etching, by neutral molecules or atoms in a vacuum, with no ions, light or solvent", "equation": "(*O)₃Si(OH) + HF(g) + H₂O(g) → (*O)₂SiF(OH) + *OH + H₂O(g)", "notation": "A star marks an atom that is bound to the rest of the solid, a dot a dangling bond, and (g) one molecule or atom in the gas.", "surface": "amorphous SiO₂ with 4.1 OH per nm². The values are those of this slab's site 1 alone, and a glass's other sites can differ widely, even with the same formula.", "molecules": ["HF, hydrogen fluoride", "H₂O, water"], "series": [{"series": "A molecule breaks one of a surface atom's bonds (the proton's relay: H₂O; the surface: amorphous SiO₂ with 4.1 OH per nm²; the site: 1; the bond: to *O (a back bond); the atom's end groups: (OH); the atom's bonds to the solid: 3)", "what_changes": "the etchant", "here": "HF"}, {"series": "A molecule breaks one of a surface atom's bonds (the etchant: HF; the surface: amorphous SiO₂ with 4.1 OH per nm²; the site: 1; the bond: to *O (a back bond); the atom's end groups: (OH); the atom's bonds to the solid: 3)", "what_changes": "the proton's relay", "here": "H₂O"}, {"series": "A molecule breaks one of a surface atom's bonds (the etchant: HF; the proton's relay: H₂O; the surface: amorphous SiO₂ with 4.1 OH per nm²; the site: 1; the bond: to *O (a back bond); the atom's bonds to the solid: 3)", "what_changes": "the atom's end groups", "here": "(OH)"}, {"series": "A molecule breaks one of a surface atom's bonds (the etchant: HF; the proton's relay: H₂O; the atom's end groups: (OH); the atom's bonds to the solid: 3; the kind of bond: one to the solid)", "what_changes": "the surface and its site, and where an atom has unlike bonds the one that breaks", "here": "amorphous SiO₂ with 4.1 OH per nm²; site 1; (*O)₃Si(OH); bond to *O (a back bond)"}], "method": {"slab": "The slab was cut from a glass that the learned potential PET-MAD-S 1.6 quenched from the melt, and that r²SCAN+rVV10 relaxed to zero stress. Its lower part is held, and the cut bonds there are capped with H or OH. That potential chose which silanols to condense, and annealed the top, and r²SCAN+rVV10 then chose among several forms. For this record DFT relaxed all but the 34 held atoms of the slab's 101 (Si₂₉H₁₂O₆₀), in a periodic cell of 12.05 by 12.04 Å at 91° (1.45 nm²) that is 25 Å high.", "dft": "Plane-wave PAW DFT, with a cutoff of 570 eV (around which the plane waves fade out), the Γ point alone, Gaussian smearing of 0.01 eV and a dipole correction. Each gas is one molecule in a box, at the same cutoff. Structures were converged on r²SCAN+rVV10's own forces, to 0.03 eV/Å unless a doubt says otherwise, by our optimiser, in which a learned potential only chooses the next point. Each energy is then a single point with a search for lower electronic states, magnetic ones included. The values in HSE06-D3(BJ), rev-vdW-DF2, RPBE and ωB97M-V are such single points on r²SCAN+rVV10's structures, and not those methods' own minima or saddles. RPBE has no dispersion term, so can put a state that dispersion binds, as it does a large adsorbed molecule, far too high.", "search": "Paths were searched with the potential PET-MAD (PET-MAD-S 1.6, learned from r²SCAN without spin), with D3(BJ) added. From 3 choices of reacting atoms it relaxed 179 poses with the bonds half made, tried to climb from 26 of them to saddles, and drove the bonds from 16 other starts, and found 28 paths, repeats included. 5 of the lowest paths were then tried in DFT. The record gives one that runs downhill from the gas if there is one, and otherwise the lowest, preferring those without side reactions. Each saddle has a negative curvature in DFT, and was followed down on both sides. A lower path, or another reaction altogether, may exist. Any barrier between the gas and the path's start wasn't searched for in DFT. Beside those counts, a second search from 40 new starts, with another learned potential, offered DFT two further paths. The path that is given came from it. Adsorbed forms were then sought again, by 234 relaxations on PET-MAD, this time also keeping those in which a proton passes to a base. DFT relaxed none of the new forms.", "clusters": "A value “on a cluster” is the slab's in ωB97M-V, plus the named method's less ωB97M-V's on H9FO5Si2, which is cut from each structure around the reacting atoms, with H on its 5 cut bonds. A gas is its own cluster. Those runs are the DFT code's, all-electron and scalar-relativistic, with the functionals in x2c-TZVPPall with added diffuse functions, and with no counterpoise correction. CCSD(T) is on restricted Hartree–Fock orbitals, with a frozen core and frozen natural orbitals, in x2c-TZVPPall, and MP2 adds the step to x2c-QZVPPall with diffuse functions, without extrapolating. Whatever the cluster leaves out, such as most of a molecule's binding by dispersion, stays the hybrid's. As a test of the cut, the change from r²SCAN+rVV10 to ωB97M-V in the barrier differs by 0.07 eV between cluster and slab, or 7% of that value. The lowest product has a cluster of its own, around its reacting atoms and any other changed bonds, which is cut from the surface before the step too. No test of that cut is given.", "zero_point_terms": "They are harmonic, from the vibrations of 12 atoms at and around the reacting bonds, with all the others held.", "warnings": "The optimiser's points go through the program's interface for dynamics, which can warn of a trajectory's energy whenever the search jumps to an unrelated structure. A real change of electronic state at a given structure shows against its single point, and is then listed as a doubt."}, "known_errors": ["Where 17 saddles from the same search were set against experiments, mostly for small molecules on silicon and metals, r²SCAN+rVV10's energy from the gas was off by 0.38 eV on average (70% of their mean size), and too low in 16. Against seven measured activation energies of eliminations from silanes, halodisilanes and germanes in the gas, r²SCAN+rVV10 with zero-point terms was off by 0.18 eV on average (8%), and missed our mark on the changes between like reactions (0.28 eV off, or about 100% of their mean size). On those molecules ωB97M-V (7%) and CCSD(T) (5%) met our marks. The highest step of one atom's removal didn't predict the measured activation energies of eight whole etches of Si and SiO₂, and missed our mark. Three of those, all by halogens or their atoms, had a stage for which no path to a stable product was found, and the other five were off by 0.8 eV on average (about 80%).", "In a random 44 steps with a whole barrier, a harder search from another seed moved that by a mean 0.04 eV (3%), and lowered no highest saddle by over 0.05 eV, but in two it found only a barrier 0.3 or 0.5 eV (5 or 48%) higher. Of eight with a partial or stray path, it lowered one by 1.05 eV (75% of those barriers' mean). Of 11 with no barrier, it gave a saddle in one. ", "Energies are electronic ones, extrapolated to no smearing, with no zero-point, thermal or entropy terms and no spin–orbit coupling. They hold for this slab and coverage, and the slab's size wasn't varied for this case.", "A lower adsorbed form may still lie nearby. "], "doubts": ["This is one patch of 1.5 nm² of one glass, whose sites differ from each other and from other patches'. It has strained small rings, and hollows about 5 Å deep."], "reacting_bonds": {"mechanism_searched": "The reacting Si atom gains F, and the O atom from which it parts gains H. The proton goes by way of H₂O, which takes it and gives up one of its own.", "site_and_mechanism": "by a relay", "bonds_to_form": ["Si74–F102", "O104–H103", "O63–H105"], "bonds_to_break": ["F102–H103", "O104–H105", "Si74–O63"]}, "outcome": "One saddle was found on the path.", "values": [{"quantity": "barrier", "definition": "The energy of the saddle less that of the path's start.", "eV": {"r²SCAN+rVV10": 0.91, "CCSD(T) on a cluster": 1.02, "HSE06-D3(BJ)": 1.12, "rev-vdW-DF2": 1.04, "RPBE": 1.44, "ωB97M-V": 0.97}, "agreement": "The slab's 4 methods with dispersion span 0.21 eV, or 23% of r²SCAN+rVV10's value.", "zero_point_term_to_add_eV": {"r²SCAN+rVV10": 0.0}}, {"quantity": "saddle's energy from the gas", "definition": "The energy of the saddle less that of the reactants apart. It's negative where the saddle lies below the gas's level.", "eV": {"r²SCAN+rVV10": -0.5, "CCSD(T) on a cluster": -0.21, "HSE06-D3(BJ)": -0.23, "rev-vdW-DF2": -0.33, "RPBE": 0.59, "ωB97M-V": -0.31}, "agreement": "The slab's 4 methods with dispersion agree on the sign, and span 0.27 eV, or 54% of r²SCAN+rVV10's value. RPBE, without dispersion, has the opposite sign to r²SCAN+rVV10.", "zero_point_term_to_add_eV": {"r²SCAN+rVV10": 0.18}}, {"quantity": "reverse barrier", "definition": "The energy of the saddle less that of the path's end.", "eV": {"r²SCAN+rVV10": 1.42, "CCSD(T) on a cluster": 1.59, "HSE06-D3(BJ)": 1.54, "rev-vdW-DF2": 1.45, "RPBE": 1.97, "ωB97M-V": 1.51}, "agreement": "The slab's 4 methods with dispersion span 0.12 eV, or 8% of r²SCAN+rVV10's value.", "zero_point_term_to_add_eV": {"r²SCAN+rVV10": 0.0}}, {"quantity": "adsorption energy", "definition": "The energy of the path's start less that of the reactants apart. It's negative where the gas binds, before it reacts. Only places near the reacting sites were searched.", "eV": {"r²SCAN+rVV10": -1.41, "CCSD(T) on a cluster": -1.23, "HSE06-D3(BJ)": -1.35, "rev-vdW-DF2": -1.37, "RPBE": -0.85, "ωB97M-V": -1.28}, "agreement": "The slab's 4 methods with dispersion agree on the sign, and span 0.13 eV, or 9% of r²SCAN+rVV10's value. RPBE, without dispersion, has the same sign as r²SCAN+rVV10.", "zero_point_term_to_add_eV": {"r²SCAN+rVV10": 0.18}}, {"quantity": "reaction energy", "definition": "The energy of the products apart less that of the reactants apart. It's negative where the step releases energy. The surface after was relaxed from this path's end, and may not be in its lowest form.", "eV": {"r²SCAN+rVV10": -1.13, "CCSD(T) on a cluster": -1.08, "HSE06-D3(BJ)": -1.02, "rev-vdW-DF2": -1.03, "RPBE": -1.06, "ωB97M-V": -1.08}, "agreement": "The slab's 4 methods with dispersion agree on the sign, and span 0.11 eV, or 10% of r²SCAN+rVV10's value. RPBE, without dispersion, has the same sign as r²SCAN+rVV10.", "zero_point_term_to_add_eV": {"r²SCAN+rVV10": 0.07}}, {"quantity": "reaction energy to the lowest product found", "definition": "The same equation's energy, to the lowest product found, which another step's search on this surface had reached, and DFT relaxed again here. No path to that product was calculated. This case's series take this value. Its route or site: by a relay. In it Si74 is bonded to F102, O77, O63 and O98; O78 is bonded to H105 and Si71; F102 is bonded to Si74; H105 is bonded to O78.", "eV": {"r²SCAN+rVV10": -1.66, "CCSD(T) on a cluster": -1.56, "HSE06-D3(BJ)": -1.61, "rev-vdW-DF2": -1.58, "RPBE": -1.48, "ωB97M-V": -1.59}, "agreement": "The slab's 4 methods with dispersion agree on the sign, and span 0.08 eV, or 5% of r²SCAN+rVV10's value. RPBE, without dispersion, has the same sign as r²SCAN+rVV10."}, {"quantity": "reaction energy before anything leaves", "definition": "The energy of the path's end less that of the reactants apart.", "eV": {"r²SCAN+rVV10": -1.92, "CCSD(T) on a cluster": -1.8, "HSE06-D3(BJ)": -1.77, "rev-vdW-DF2": -1.78, "RPBE": -1.39, "ωB97M-V": -1.82}, "agreement": "The slab's 4 methods with dispersion agree on the sign, and span 0.15 eV, or 8% of r²SCAN+rVV10's value. RPBE, without dispersion, has the same sign as r²SCAN+rVV10.", "zero_point_term_to_add_eV": {"r²SCAN+rVV10": 0.18}}, {"quantity": "desorption energy of what leaves", "definition": "The energy of the products apart less that of the path's end. It includes the surface's relaxation afterwards, and no barrier to it was searched for. In r²SCAN+rVV10 its surface after the step lies 0.54 eV above the lowest product found, so a better way to the gas may need up to that much less.", "eV": {"r²SCAN+rVV10": 0.79, "CCSD(T) on a cluster": 0.72, "HSE06-D3(BJ)": 0.74, "rev-vdW-DF2": 0.75, "RPBE": 0.33, "ωB97M-V": 0.74}, "agreement": "The slab's 4 methods with dispersion agree on the sign, and span 0.05 eV, or 6% of r²SCAN+rVV10's value. RPBE, without dispersion, has the same sign as r²SCAN+rVV10.", "zero_point_term_to_add_eV": {"r²SCAN+rVV10": -0.11}}], "rate_constants": {"about": "log₁₀ of rates in s⁻¹ over one saddle at one site, by harmonic transition-state theory. Each takes its method's energies, and r²SCAN+rVV10's quantum vibrations of the atoms that the zero-point terms cover, with those under 50 cm⁻¹ raised to that. The spread is that of the methods with dispersion. It isn't the whole error, since tunnelling, other paths, anharmonic motion and the other atoms' entropy are left out. None is given where a barrier is too low for the theory, or from a molecule that the method binds by under 3kT. They haven't been checked against measurements, and aren't rates of growth or etching.", "tables": [{"of": "From the path's start over the saddle. The molecule can desorb instead, so this doesn't rank gases by how readily they react.", "rates": [{"celsius": 25, "log10_per_second": {"r²SCAN+rVV10": -4.0, "CCSD(T) on a cluster": -5.9, "HSE06-D3(BJ)": -7.6, "rev-vdW-DF2": -6.2, "RPBE": -12.9, "ωB97M-V": -5.0}, "spread_in_decades": 3.6}, {"celsius": 250, "log10_per_second": {"r²SCAN+rVV10": 2.4, "CCSD(T) on a cluster": 1.4, "HSE06-D3(BJ)": 0.4, "rev-vdW-DF2": 1.2, "RPBE": -2.6, "ωB97M-V": 1.9}, "spread_in_decades": 2.0}, {"celsius": 600, "log10_per_second": {"r²SCAN+rVV10": 5.9, "CCSD(T) on a cluster": 5.2, "HSE06-D3(BJ)": 4.7, "rev-vdW-DF2": 5.1, "RPBE": 2.8, "ωB97M-V": 5.6}, "spread_in_decades": 1.2}]}, {"of": "Backwards from the path's end over the saddle. The molecule can desorb instead, so this doesn't rank gases by how readily they react.", "rates": [{"celsius": 25, "log10_per_second": {"r²SCAN+rVV10": -12.6, "CCSD(T) on a cluster": -15.5, "HSE06-D3(BJ)": -14.6, "rev-vdW-DF2": -13.2, "RPBE": -21.9, "ωB97M-V": -14.1}, "spread_in_decades": 2.9}, {"celsius": 250, "log10_per_second": {"r²SCAN+rVV10": -2.6, "CCSD(T) on a cluster": -4.2, "HSE06-D3(BJ)": -3.7, "rev-vdW-DF2": -2.9, "RPBE": -7.9, "ωB97M-V": -3.5}, "spread_in_decades": 1.6}, {"celsius": 600, "log10_per_second": {"r²SCAN+rVV10": 2.7, "CCSD(T) on a cluster": 1.7, "HSE06-D3(BJ)": 2.0, "rev-vdW-DF2": 2.5, "RPBE": null, "ωB97M-V": 2.1}, "spread_in_decades": 1.0}]}]}, "notes": ["Where two minima follow each other on the path, the saddle between them wasn't located. They can differ in conformation or in bonding.", "Si74–O63 parted between intermediate 1 and the path's end, along a rough scan that rose by 0.02 eV at most and stayed below the highest saddle."], "states": {"about": "All of these are r²SCAN+rVV10's, unless a key names another method. An atom's number is its place in the cell, and a bonded neighbour is any atom within about 1.3 times the sum of the covalent radii, which at a saddle can be a mere contact. Energies count from the surface before the step, with any arriving gas far away. An imaginary wavenumber is from DFT's curvature along a direction that the optimiser's model gave, so its size is a lower limit. Stiff vibrations are the harmonic ones above 1300 cm⁻¹, of the atoms around the reacting bonds alone. A slab's gap and edges are those of the whole thin slab at its k-points, surface states and underside included, so they aren't the material's own. Where a molecule has no bound empty level, its LUMO is a state of its box. The dipole is the whole cell's, and is positive where its positive end is on top.", "in_order": [{"state": "the surface before the step", "is": "a minimum", "lengths_Å": {"Si74–O63": 1.65}, "stiff_vibrations_per_cm": [3478], "bonded_neighbours_Å": {"O63": "Si48 1.62, Si74 1.65", "Si74": "O98 1.59, O77 1.61, O78 1.64, O63 1.65"}, "bader_charges_e": {"O63": -1.67, "Si74": 3.35}, "gap_eV": {"r²SCAN+rVV10": 6.22, "HSE06-D3(BJ)": 7.34}, "band_edges_from_the_vacuum_eV": {"r²SCAN+rVV10": {"highest_filled": -8.15, "lowest_empty": -1.93}, "HSE06-D3(BJ)": {"highest_filled": -9.09, "lowest_empty": -1.75}}, "dipole_e_Å": -0.49, "angles_deg": {"Si74–O63–Si48": 128}}, {"state": "the first arriving gas", "is": "a molecule of HF", "lengths_Å": {"F102–H103": 0.92}, "stiff_vibrations_per_cm": [4095], "bonded_neighbours_Å": {"F102": "H103 0.92", "H103": "F102 0.92"}, "bader_charges_e": {"F102": -0.72, "H103": 0.72}, "homo_lumo_gap_eV": {"r²SCAN+rVV10": 9.73, "HSE06-D3(BJ)": 10.74}}, {"state": "the second arriving gas", "is": "a molecule of H₂O", "lengths_Å": {"O104–H105": 0.96}, "stiff_vibrations_per_cm": [1643, 3811, 3912], "bonded_neighbours_Å": {"O104": "H105 0.96, H106 0.96", "H105": "O104 0.96"}, "bader_charges_e": {"O104": -1.14, "H105": 0.57}, "homo_lumo_gap_eV": {"r²SCAN+rVV10": 7.22, "HSE06-D3(BJ)": 7.97}}, {"state": "the path's start", "is": "a minimum", "energy_eV": -1.41, "lengths_Å": {"Si74–F102": 3.48, "O104–H103": 1.45, "O63–H105": 5.1, "F102–H103": 0.99, "O104–H105": 0.97, "Si74–O63": 1.64}, "stiff_vibrations_per_cm": [1625, 2685, 3358, 3495, 3768], "bonded_neighbours_Å": {"O63": "Si48 1.62, Si74 1.64", "Si74": "O77 1.61, O98 1.62, O78 1.63, O63 1.64", "F102": "H103 0.99", "H103": "F102 0.99", "O104": "H105 0.97, H106 0.98", "H105": "O104 0.97"}, "bader_charges_e": {"O63": -1.67, "Si74": 3.35, "F102": -0.79, "H103": 0.74, "O104": -1.22, "H105": 0.61, "sum over the atoms from the gas": -0.01}, "gap_eV": {"r²SCAN+rVV10": 6.3, "HSE06-D3(BJ)": 7.46}, "dipole_e_Å": -0.79}, {"state": "the saddle", "is": "a saddle", "energy_eV": -0.5, "lengths_Å": {"Si74–F102": 1.75, "O104–H103": 1.02, "O63–H105": 1.42, "F102–H103": 1.51, "O104–H105": 1.07, "Si74–O63": 1.76}, "angles_deg": {"H103–F102–Si74": 123, "O63–Si74–F102": 87, "F102–H103–O104": 142, "H105–O104–H103": 93, "O104–H105–O63": 161, "Si74–O63–H105": 113}, "imaginary_wavenumber_per_cm": 149, "stiff_vibrations_per_cm": [1345, 1498, 1659, 2158, 2986, 3677, 3816], "bonded_neighbours_Å": {"O63": "Si48 1.64, Si74 1.76", "Si74": "O77 1.64, O98 1.67, O78 1.73, O63 1.76, F102 1.75", "F102": "Si74 1.75", "H103": "O104 1.02", "O104": "H106 0.97, H103 1.02, H105 1.07", "H105": "O104 1.07"}, "bader_charges_e": {"O63": -1.62, "Si74": 3.36, "F102": -0.85, "H103": 0.69, "O104": -1.2, "H105": 0.67}, "gap_eV": {"r²SCAN+rVV10": 5.88, "HSE06-D3(BJ)": 7.0}, "dipole_e_Å": -0.55}, {"state": "intermediate 1", "is": "a minimum", "energy_eV": -0.57, "lengths_Å": {"Si74–F102": 1.67, "O104–H103": 0.97, "O63–H105": 1.05, "F102–H103": 1.99, "O104–H105": 1.47, "Si74–O63": 1.89}}, {"state": "the path's end", "is": "a minimum", "energy_eV": -1.92, "lengths_Å": {"Si74–F102": 1.57, "O104–H103": 0.97, "O63–H105": 0.99, "F102–H103": 4.86, "O104–H105": 1.65, "Si74–O63": 4.06}, "stiff_vibrations_per_cm": [1663, 3154, 3640, 3736, 3896], "bonded_neighbours_Å": {"O63": "H105 0.99, Si48 1.60", "Si74": "F102 1.57, O78 1.60, O98 1.61, O77 1.62", "F102": "Si74 1.57", "H103": "O104 0.97", "O104": "H106 0.97, H103 0.97", "H105": "O63 0.99"}, "bader_charges_e": {"O63": -1.51, "Si74": 3.36, "F102": -0.86, "H103": 0.61, "O104": -1.2, "H105": 0.68}, "gap_eV": {"r²SCAN+rVV10": 6.23, "HSE06-D3(BJ)": 7.37}, "dipole_e_Å": -0.31}, {"state": "the surface after the step", "is": "a minimum", "lengths_Å": {"Si74–F102": 1.58, "O63–H105": 0.97, "Si74–O63": 4.17}, "stiff_vibrations_per_cm": [3693, 3896], "bonded_neighbours_Å": {"O63": "H105 0.97, Si48 1.61", "Si74": "F102 1.58, O78 1.60, O98 1.61, O77 1.62", "F102": "Si74 1.58", "H105": "O63 0.97"}, "bader_charges_e": {"O63": -1.46, "Si74": 3.36, "F102": -0.87, "H105": 0.62}, "gap_eV": {"r²SCAN+rVV10": 6.28, "HSE06-D3(BJ)": 7.41}, "band_edges_from_the_vacuum_eV": {"r²SCAN+rVV10": {"highest_filled": -7.87, "lowest_empty": -1.59}, "HSE06-D3(BJ)": {"highest_filled": -8.82, "lowest_empty": -1.41}}, "dipole_e_Å": -0.23}, {"state": "the leaving gas", "is": "a molecule of H₂O", "lengths_Å": {"O104–H103": 0.96}, "stiff_vibrations_per_cm": [1642, 3810, 3910], "bonded_neighbours_Å": {"H103": "O104 0.96", "O104": "H103 0.96, H106 0.96"}, "bader_charges_e": {"H103": 0.57, "O104": -1.14}, "homo_lumo_gap_eV": {"r²SCAN+rVV10": 7.22, "HSE06-D3(BJ)": 7.97}}]}, "structures": {"about": "Positions in Å of the reacting groups and the atoms that hold them, with the vacuum along +z. The minima and saddles are r²SCAN+rVV10's. The slab is periodic in its plane, so two bonded atoms may be printed a cell apart.", "the path's start": "Si48 7.61 2.43 11.99; O63 7.12 2.78 13.49; Si74 7.38 1.89 14.84; O77 6.27 0.72 14.91; O78 8.80 1.11 14.92; O98 7.20 2.88 16.11; F102 4.84 3.99 15.97; H103 4.69 4.93 15.71; O104 4.51 6.33 15.37; H105 3.91 6.58 14.65; H106 5.36 6.80 15.26", "the saddle": "Si48 7.63 2.44 11.97; O63 7.07 2.75 13.48; Si74 7.31 1.90 15.00; O77 6.20 0.69 15.13; O78 8.51 0.80 14.43; O98 8.36 2.41 16.19; F102 6.12 2.99 15.69; H103 5.56 4.17 14.93; O104 5.48 4.55 13.99; H105 6.19 3.86 13.59; H106 5.85 5.45 13.96", "the path's end": "Si48 7.48 2.57 12.02; O63 6.77 3.19 13.31; Si74 8.07 0.59 16.15; O77 6.96 0.25 15.02; O78 9.53 0.16 15.64; O98 7.84 -0.19 17.54; F102 7.99 2.15 16.36; H103 5.52 5.79 14.30; O104 5.08 5.16 13.72; H105 6.10 3.92 13.33; H106 4.71 5.68 12.99"}, "run_times": ["search for the lowest product with the learned potential PET-MAD and D3(BJ) (103 atoms): 666 s on 16 vCPUs (AMD EPYC).", "search for the step's paths with the learned potential PET-MAD and D3(BJ) (106 atoms): 7,482 s on 16 vCPUs (AMD EPYC).", "starts for a second search with the learned potential PET-MAD and D3(BJ) (106 atoms): 507 s on 8 vCPUs (AMD EPYC).", "searches for saddles and their ends with a learned potential, and not DFT (106 atoms): 196 s on one shared H100.", "single points on a second search's paths with the learned potential PET-MAD and D3(BJ) (106 atoms): 186 s on 4 vCPUs (AMD EPYC).", "r²SCAN+rVV10 relaxation, with the learned potential PET-MAD choosing the steps, 7 runs (101 to 106 atoms): 50 to 128 s each on 16 vCPUs (AMD EPYC, Intel Xeon).", "r²SCAN+rVV10 single point, with a search for lower electronic states, 11 runs (101 to 106 atoms): 55 to 80 s each on 16 vCPUs (AMD EPYC, Intel Xeon).", "r²SCAN+rVV10 relaxation of a molecule in the DFT code, with the learned potential PET-MAD choosing the steps, 3 runs (2 to 3 atoms): 11 to 43 s each on 8 vCPUs (AMD EPYC, Intel Xeon).", "r²SCAN+rVV10 single point of a molecule in the DFT code, with a search for lower electronic states, 3 runs (2 to 3 atoms): 12 to 24 s each on 8 vCPUs (AMD EPYC).", "r²SCAN+rVV10 search for saddles and their ends in the DFT code, with the learned potential PET-MAD choosing the steps (106 atoms): 1,252 s on 16 vCPUs (AMD EPYC).", "rev-vdW-DF2 single point, with a search for lower electronic states, 2 runs (101 to 103 atoms): 38 to 45 s each on 16 vCPUs (AMD EPYC, Intel Xeon).", "RPBE single point, with a search for lower electronic states, 2 runs (101 to 103 atoms): 25 to 33 s each on 16 vCPUs (AMD EPYC, Intel Xeon).", "HSE06-D3(BJ) single point, with a search for lower electronic states (103 atoms): 15 s on one H100.", "ωB97M-V single point, with a search for lower electronic states (103 atoms): 27 s on one H100.", "rev-vdW-DF2 single point of a molecule in the DFT code, with a search for lower electronic states, 3 runs (2 to 3 atoms): 9 to 16 s each on 8 vCPUs (AMD EPYC).", "RPBE single point of a molecule in the DFT code, with a search for lower electronic states, 3 runs (2 to 3 atoms): 6 to 12 s each on 8 vCPUs (AMD EPYC).", "HSE06-D3(BJ) single point of a molecule in the DFT code, with a search for lower electronic states, 3 runs (2 to 3 atoms): 12 to 20 s each on 8 vCPUs (AMD EPYC).", "ωB97M-V single point of a molecule in the DFT code, with a search for lower electronic states, 3 runs (2 to 3 atoms): 30 to 38 s each on 8 vCPUs (AMD EPYC).", "HSE06-D3(BJ) single point, with a search for lower electronic states (101 atoms): 164 s on 16 vCPUs (AMD EPYC).", "ωB97M-V single point, with a search for lower electronic states (101 atoms): 512 s on 16 vCPUs (AMD EPYC).", "rev-vdW-DF2 single points on 4 structures in the DFT code, with a search for lower electronic states (106 atoms): 162 s on 16 vCPUs (AMD EPYC).", "RPBE single points on 4 structures in the DFT code, with a search for lower electronic states (106 atoms): 136 s on 16 vCPUs (AMD EPYC).", "HSE06-D3(BJ) single points on 4 structures in the DFT code, with a search for lower electronic states (106 atoms): 59 s on one H200.", "ωB97M-V single points on 4 structures in the DFT code, with a search for lower electronic states (106 atoms): 94 s on one H100.", "r²SCAN+rVV10 force constants by finite differences in the DFT code, 5 runs (101 to 106 atoms): 488 to 1,062 s each on 16 vCPUs (AMD EPYC, Intel Xeon).", "r²SCAN+rVV10 force constants by finite differences in the DFT code, 3 runs (2 to 3 atoms): 25 to 60 s each on 8 vCPUs (AMD EPYC).", "search for adsorbed complexes with the learned potential PET-MAD and D3(BJ), 2 runs (106 atoms): 911 to 1,037 s each on 16 vCPUs (AMD EPYC).", "single points of a molecule or a capped cluster in HSE06-D3(BJ), ωB97M-V, r²SCAN+rVV10, in a triple-zeta basis, in the DFT code, 10 runs (2 to 17 atoms): 3 to 20 s each on 8 vCPUs (AMD EPYC, AMD EPYC 9755, Intel Xeon).", "CCSD(T) of a molecule or a capped cluster in a triple-zeta basis, with MP2 in a quadruple-zeta one, in the DFT code, 7 runs (12 to 17 atoms): 27 to 79 s each on 16 vCPUs (AMD EPYC, AMD EPYC 9755).", "CCSD(T) of a molecule or a capped cluster in a triple-zeta basis, with MP2 in a quadruple-zeta one, in the DFT code, 3 runs (2 to 3 atoms): 4 to 6 s each on 8 vCPUs (AMD EPYC)."]}